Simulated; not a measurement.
{"formula": "SrTc2O8", "space_group": "R-3", "property": "spin–orbit splittings at the band edges", "method": {"name": "r²SCAN with spin–orbit coupling", "program": "dft", "known_error": "In our tests on 11 semiconductors with no atom heavier than tellurium, r²SCAN's split-off energies were typically 5% under the measured ones (in Carrier and Wei, arXiv:cond-mat/0403409), while its gaps are usually too narrow, and its spin splittings have had only one test against measurement (Sakano et al., arXiv:1205.3005)."}, "notes": ["The bands, and so the gap, were made self-consistent with spin–orbit coupling, with no atom moved.", "The crystal has an inversion, which with time reversal keeps every level twofold, so no band's spins are split.", "Coordinates of k are in the reciprocal axes of the conventional cell.", "The remaining notes are on the crystal's structure and ground state.", "The gap in r²SCAN is typically 20 to 30% too narrow, by our tests."], "values": {"r²SCAN_gap_without_the_coupling_eV": 3.62, "r²SCAN_gap_with_the_coupling_eV": 3.62, "valence_top_at": "near k = (0.04, 0.21, 0.33)", "conduction_bottom_at": "zone-boundary point k = (0.5, 0, 0.5)", "valence_spin_splitting_meV": 0, "valence_spin_splitting_coefficient_α_eV_Å": 0, "conduction_spin_splitting_meV": 0, "conduction_spin_splitting_coefficient_α_eV_Å": 0}, "structure": {"cell": {"a": 7.022, "c": 12.597}, "sites": [["Sr", "3a", 0, 0, 0], ["Tc", "6c", 0, 0, 0.337], ["O", "6c", 0, 0, 0.201], ["O", "18f", 0.0605, 0.2534, 0.6164]], "relaxed_in": "r²SCAN", "starting_structure": "a calculated one from the Alexandria database"}, "ground_state": {"method": "r²SCAN", "program": "dft", "energy_above_hull_meV_per_atom": 0, "magnetic_order": "none"}, "notes_on_the_results": {"notes": ["Without the coupling, neither edge is a threefold level that lies clear of the other bands, so no split-off energy is given.", "The remaining notes are on the crystal's structure and ground state.", "The crystal's relaxation began in space group P-1 with 11 atoms in the primitive cell, and ended within 0.03 Å of the higher symmetry of space group R-3."]}, "run_times": {"this_property": ["r²SCAN+SOC single point with band energies (11 atoms, 60 k-points, with a search for the band edges over many further k-points): 18 s on 16 vCPUs (Intel Xeon)."]}}